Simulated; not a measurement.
{"formula": "C17H12BrClN2O", "space_group": "P-1", "property": "orbital make-up of the electronic states", "method": {"name": "r²SCAN+rVV10, with Löwdin's projections of the states", "program": "our DFT code", "known_error": "In our tests on 61 crystals, our DFT code and VASP agreed within 0.05 eV on a centre and 1 point on a share nine times in ten, but another choice of orbitals often changes a share by 10 to 60% of itself, and typically moves a centre by 0.1 eV, or by 0.3 for an early metal's d and 0.7 for a metal's p."}, "notes": ["Our DFT code projects the states on free atoms' orbitals, made orthogonal by Löwdin's method, and our own script averages over energy, so counts and shares are approximate.", "A shell's centre is the mean energy of the middle 80% of its filled states, over all its element's atoms, and its marks are the means around their 10% and 90% points. Its count includes its share of the bonds, so a formally empty shell has one too.", "Energies are from the valence-band top, and states are counted down to −12 eV. A shell may have gaps between its marks, so its centre is a mean and needn't be a level. Weight in a distant band can pull a mark far out, and the centre too.", "The shares of the highest filled and the lowest empty state are means over any states that are degenerate with them. Those within 0.3 eV can differ, since a flatter band nearby can outweigh that state.", "The rest of the states lies in shells that aren't named, such as most elements' outer s, or in no orbital, as between the atoms.", "These states are calculated without spin–orbit coupling, which would split Br 4p.", "The remaining notes are on the crystal's structure and ground state.", "In a crystal of molecules, the gap in r²SCAN+rVV10 was typically 35 to 45% narrower than by G₀W₀ in our tests."], "caution": "Some of these results are doubtful; see the notes after them.", "values": {"filled_shells": {"C 2p": {"electrons_per_atom": 2.8, "centre_eV": -5.08, "lower_mark_eV": -9.7, "upper_mark_eV": -1.2}, "H 1s": {"electrons_per_atom": 0.7, "centre_eV": -6.05, "lower_mark_eV": -10.1, "upper_mark_eV": -3.2}, "O 2p": {"electrons_per_atom": 4.6, "centre_eV": -3.61, "lower_mark_eV": -6.9, "upper_mark_eV": -0.5}, "N 2p": {"electrons_per_atom": 3.1, "centre_eV": -4.82, "lower_mark_eV": -10.1, "upper_mark_eV": -1.1}, "Br 4p": {"electrons_per_atom": 5.0, "centre_eV": -2.45, "lower_mark_eV": -5.6, "upper_mark_eV": -1.1}, "Cl 3p": {"electrons_per_atom": 5.0, "centre_eV": -3.46, "lower_mark_eV": -6.7, "upper_mark_eV": -1.6}}, "shares_within_0.3_eV_of_the_valence_band_top_percent": {"C 2p": 67, "N 2p": 15, "Br 4p": 13, "O 2p": 2, "Cl 3p": 1, "H 1s": 1, "the rest": 1}, "shares_within_0.3_eV_of_the_conduction_band_bottom_percent": {"C 2p": 50, "N 2p": 24, "O 2p": 21, "H 1s": 1, "the rest": 4}, "shares_of_the_highest_filled_state_percent": {"C 2p": 69, "N 2p": 16, "Br 4p": 13, "the rest": 1}, "shares_of_the_lowest_empty_state_percent": {"C 2p": 54, "O 2p": 25, "N 2p": 17, "H 1s": 1, "the rest": 3}}, "structure": {"cell": {"a": 6.554, "b": 9.96, "c": 11.943, "alpha": 108.66, "beta": 95.96, "gamma": 94.81}, "sites": [["C", "2i", -0.0052, 0.1999, 0.1147], ["C", "2i", 0.0074, 0.8885, 0.2635], ["C", "2i", 0.0278, 0.8913, 0.5813], ["C", "2i", 0.091, 0.2459, 0.8345], ["C", "2i", 0.1151, 0.0129, 0.6751], ["C", "2i", 0.1138, 0.177, 0.0222], ["C", "2i", 0.1524, 0.7151, 0.9094], ["C", "2i", 0.1851, 0.1309, 0.4501], ["C", "2i", 0.2217, 0.9151, 0.2949], ["C", "2i", 0.2889, 0.0965, 1.0039], ["C", "2i", 0.3114, 0.0364, 0.3881], ["C", "2i", 0.3169, 0.6575, 0.8424], ["C", "2i", 0.3607, 0.6943, 0.7433], ["C", "2i", 0.3671, 0.4541, 0.2826], ["C", "2i", 0.4062, 0.4927, 0.1842], ["C", "2i", 0.4345, 0.563, 0.8767], ["C", "2i", 0.5173, 0.6379, 0.6799], ["H", "2i", 0.0172, 0.1612, 0.1893], ["H", "2i", 0.0375, 0.3403, 0.8194], ["H", "2i", 0.1231, 0.8164, 0.5312], ["H", "2i", 0.2586, 0.2543, 0.8399], ["H", "2i", 0.281, 0.0327, 0.7015], ["H", "2i", 0.2713, 0.7671, 0.7147], ["H", "2i", 0.3193, 0.8404, 0.2464], ["H", "2i", 0.3143, 0.564, 0.1548], ["H", "2i", 0.3285, 0.0473, 0.0727], ["H", "2i", 0.3976, 0.5334, 0.9525], ["H", "2i", 0.4773, 0.0568, 0.4147], ["H", "2i", 0.4524, 0.336, 0.3985], ["O", "2i", 0.3886, 0.0819, 0.9207], ["N", "2i", 0.0359, 0.2484, 0.9502], ["N", "2i", 0.1249, 0.6873, 0.0106], ["Br", "2i", 0.1504, 0.5292, 0.3683], ["Cl", "2i", 0.2969, 0.2776, 0.5713]], "relaxed_in": "r²SCAN+rVV10", "starting_structure": "a measured one from the Crystallography Open Database"}, "ground_state": {"method": "r²SCAN+rVV10", "program": "our DFT code", "energy_above_hull_meV_per_atom": 318, "magnetic_order": "none"}, "notes_on_the_results": {"notes": ["What a shell has below the lowest energy that is counted, as in the 2s bands of N, O and F, is left out, so its count can be short. That limit may run through a band here, so the marks and centres of H 1s and N 2p may depend on it.", "The remaining notes are on the crystal's structure and ground state.", "Its volume ends 7% smaller than in the measured structure from which it began. The calculation leaves out thermal and zero-point expansion."]}, "run_times": {"this_property": ["Our DFT code, r²SCAN+rVV10 single point with density of states (68 atoms, 36 k-points, 270-point k-mesh for the density of states): 5.8 min on 16 vCPUs (Intel Xeon)."]}}